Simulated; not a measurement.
{"material": "Pb(001) on WSi₂(110) (molybdenum disilicide structure)", "family": "metal films on silicides and a germanide", "design": {"metal": "Pb(001)", "substrate": "WSi2(110)"}, "interface": "Pb(001) on WSi₂(110) (molybdenum disilicide structure)", "metal_structure": "fcc", "model": "A clean film on a clean face, at 0 K. It is strained to a common cell with at least six of its atoms to a layer, and never to a smaller one or a multiple of that, even where the two lattices match, so it usually meets the face at many different sites. The work of adhesion is the work to part them, or twice the metal's surface energy if that is less. The contact angle follows from it by the Young–Dupré equation.", "method": "r²SCAN+rVV10 with PAW at 450 eV, in the DFT code. The learned potential PET-MAD searched for the face's reconstruction and the film's placing, and DFT relaxed the lowest that it found, with the ceramic's lower half held and the film's outer layers rigid. There is no dipole correction. Each material's crystal and surface energy, and an insulator's band edges, were calculated once beforehand, and aren't among this design's timed runs.", "check_against_measurements": {"summary": "No measurement of wetting was found for these crystals, so the values are unchecked. On insulating oxides and halides, the same method's changes were 0.73 J/m² off, against 0.84 for predicting none.", "properties": {}}, "caution": "Some of these results are doubtful; see the notes after them.", "work_of_adhesion_J_per_m2": 0.93, "work_to_part_J_per_m2": 1.49, "work_to_part_before_sides_relax_J_per_m2": 1.77, "work_to_part_by_PET_MAD_J_per_m2": 1.24, "given_back_as_sides_relax_J_per_m2": {"film": 0.21, "ceramic": 0.07}, "contact_angle_degrees": 0, "metal_surface_energy_J_per_m2": 0.47, "ceramic_surface_energy_mean_of_both_faces_J_per_m2": 2.69, "first_layer_above_highest_ceramic_atom_angstrom": 2.55, "first_layer_to_nearest_ceramic_atom": {"Pb–W": {"least_angstrom": 2.78, "mean_angstrom": 3.08, "film_atoms": 12, "film_atoms_near_the_least": 6, "near_means_within_angstrom": 0.35}, "Pb–Si": {"least_angstrom": 2.75, "mean_angstrom": 3.03, "film_atoms": 12, "film_atoms_near_the_least": 7, "near_means_within_angstrom": 0.35}}, "in_the_top_angstrom_of_a_cell_of_the_bare_face": "2 Si and 1 W", "area_angstrom2": 141.4, "film_principal_strains": [0.0246, -0.0631], "angle_as_laid_between_film_shortest_in_plane_bond_and_face_shortest_repeat_degrees": 5.2, "k_mesh": [3, 2, 1], "crystals": ["WSi₂ is indexed in I4/mmm, with a = 3.205 Å, c = 7.796 Å, as DFT relaxed it. It started from the Crystallography Open Database's entry 1532195, which PET-MAD relaxed first."], "structure_relaxed_by_PET_MAD": {"cell_angstrom": [[-0.049, 7.838, 0.0], [-18.035, 0.0, 0.0], [0.0, 0.0, 28.499]], "elements": ["W", "W", "W", "W", "W", "W", "W", "W", "Si", "Si", "Si", "Si", "Si", "Si", "Si", "Si", "Si", "Si", "Si", "Si", "Si", "Si", "Si", "Si", "W", "W", "W", "W", "W", "W", "W", "W", "Si", "Si", "Si", "Si", "Si", "Si", "Si", "Si", "Si", "Si", "Si", "Si", "Si", "Si", "Si", "Si", "W", "W", "W", "W", "W", "W", "W", "W", "Si", "Si", "Si", "Si", "Si", "Si", "Si", "Si", "Si", "Si", "Si", "Si", "Si", "Si", "Si", "Si", "W", "W", "W", "W", "W", "W", "W", "W", "Si", "Si", "Si", "Si", "Si", "Si", "Si", "Si", "Si", "Si", "Si", "Si", "Si", "Si", "Si", "Si", "Pb", "Pb", "Pb", "Pb", "Pb", "Pb", "Pb", "Pb", "Pb", "Pb", "Pb", "Pb", "Pb", "Pb", "Pb", "Pb", "Pb", "Pb", "Pb", "Pb", "Pb", "Pb", "Pb", "Pb", "Pb", "Pb", "Pb", "Pb", "Pb", "Pb", "Pb", "Pb", "Pb", "Pb", "Pb", "Pb", "Pb", "Pb", "Pb", "Pb", "Pb", "Pb", "Pb", "Pb", "Pb", "Pb", "Pb", "Pb"], "positions_angstrom": [[-12.436, 5.877, 5.678], [-10.157, 1.958, 5.678], [-7.927, 5.877, 5.678], [-5.648, 1.958, 5.678], [-3.418, 5.877, 5.678], [-1.139, 1.958, 5.678], [-16.945, 5.877, 5.678], [-14.666, 1.958, 5.678], [-10.154, 7.204, 5.501], [-7.875, 3.285, 5.501], [-5.645, 7.204, 5.501], [-3.366, 3.285, 5.501], [-1.136, 7.204, 5.501], [-16.893, 3.285, 5.501], [-14.663, 7.204, 5.501], [-12.384, 3.285, 5.501], [-14.718, 4.55, 5.5], [-12.439, 0.632, 5.5], [-10.209, 4.55, 5.5], [-7.93, 0.632, 5.5], [-5.7, 4.55, 5.5], [-3.421, 0.632, 5.5], [-1.191, 4.55, 5.5], [-16.948, 0.632, 5.5], [-15.805, 3.919, 7.82], [-13.527, 0.0, 7.82], [-11.296, 3.919, 7.82], [-9.018, 0.0, 7.82], [-6.788, 3.919, 7.82], [-4.509, 0.0, 7.82], [-2.279, 3.919, 7.82], [0.0, 0.0, 7.82], [-13.549, 5.231, 7.82], [-11.27, 1.312, 7.82], [-9.04, 5.231, 7.82], [-6.762, 1.312, 7.82], [-4.531, 5.231, 7.82], [-2.253, 1.312, 7.82], [-18.058, 5.231, 7.82], [-15.779, 1.312, 7.82], [-11.322, 6.526, 7.82], [-9.044, 2.607, 7.82], [-6.814, 6.526, 7.82], [-4.535, 2.607, 7.82], [-2.305, 6.526, 7.82], [-0.026, 2.607, 7.82], [-15.831, 6.526, 7.82], [-13.553, 2.607, 7.82], [-12.437, 5.882, 10.045], [-10.151, 1.954, 10.052], [-7.926, 5.879, 10.071], [-5.65, 1.957, 10.058], [-3.418, 5.875, 10.05], [-1.132, 1.953, 10.062], [-16.948, 5.879, 10.068], [-14.669, 1.963, 10.055], [-10.181, 7.192, 10.099], [-7.899, 3.268, 10.082], [-5.67, 7.183, 10.066], [-3.403, 3.263, 10.068], [-1.161, 7.188, 10.087], [-16.916, 3.265, 10.082], [-14.687, 7.188, 10.068], [-12.42, 3.269, 10.07], [-14.688, 4.568, 10.102], [-12.4, 0.652, 10.08], [-10.18, 4.571, 10.065], [-7.904, 0.647, 10.087], [-5.674, 4.561, 10.095], [-3.381, 0.644, 10.07], [-1.168, 4.559, 10.056], [-16.918, 0.646, 10.099], [-15.804, 3.93, 12.31], [-13.565, 7.844, 12.275], [-11.309, 3.92, 12.257], [-9.064, 7.836, 12.323], [-6.798, 3.916, 12.317], [-4.538, 7.836, 12.269], [-2.293, 3.895, 12.267], [-18.075, 7.82, 12.329], [-13.524, 5.258, 12.374], [-11.27, 1.321, 12.376], [-9.076, 5.224, 12.337], [-6.746, 1.293, 12.324], [-4.535, 5.269, 12.335], [-2.259, 1.32, 12.329], [-18.096, 5.186, 12.273], [-15.736, 1.307, 12.343], [-11.345, 6.516, 12.349], [-9.087, 2.645, 12.296], [-6.79, 6.547, 12.319], [-4.521, 2.57, 12.321], [-2.295, 6.463, 12.316], [-0.019, 2.604, 12.342], [-15.784, 6.545, 12.334], [-13.536, 2.603, 12.351], [-2.178, 7.65, 14.929], [-4.69, 3.898, 14.933], [-5.327, 0.41, 15.074], [-7.555, 5.567, 14.967], [-8.11, 2.037, 14.926], [-10.322, 7.211, 15.171], [-11.371, 3.807, 15.074], [-13.607, 7.999, 15.143], [-14.702, 3.818, 15.102], [-17.022, 1.383, 15.082], [-17.207, 5.855, 14.861], [-1.491, 3.42, 15.074], [-0.47, 0.502, 17.974], [-2.042, 5.233, 17.746], [-3.452, 1.881, 17.565], [-5.119, 6.329, 17.711], [-6.506, 3.166, 17.907], [-8.12, 7.845, 17.894], [-9.441, 4.668, 17.719], [-10.963, 1.611, 17.444], [-12.618, 5.64, 17.577], [-14.113, 2.198, 17.832], [-15.606, 6.919, 17.63], [-17.064, 3.761, 17.872], [-2.816, 7.387, 20.522], [-4.298, 4.121, 20.522], [-5.781, 0.856, 20.522], [-7.312, 5.428, 20.522], [-8.795, 2.162, 20.522], [-10.326, 6.734, 20.522], [-11.809, 3.468, 20.522], [-13.34, 8.04, 20.522], [-14.823, 4.774, 20.522], [-16.306, 1.509, 20.522], [-17.837, 6.081, 20.522], [-1.284, 2.815, 20.522], [-0.518, 0.529, 22.999], [-2.05, 5.101, 22.999], [-3.532, 1.835, 22.999], [-5.064, 6.407, 22.999], [-6.546, 3.142, 22.999], [-8.078, 7.714, 22.999], [-9.56, 4.448, 22.999], [-11.043, 1.182, 22.999], [-12.574, 5.754, 22.999], [-14.057, 2.488, 22.999], [-15.589, 7.06, 22.999], [-17.071, 3.795, 22.999]]}, "structure_relaxed_by_DFT": {"cell_angstrom": [[-0.049, 7.838, 0.0], [-18.035, 0.0, 0.0], [0.0, 0.0, 28.499]], "elements": ["W", "W", "W", "W", "W", "W", "W", "W", "Si", "Si", "Si", "Si", "Si", "Si", "Si", "Si", "Si", "Si", "Si", "Si", "Si", "Si", "Si", "Si", "W", "W", "W", "W", "W", "W", "W", "W", "Si", "Si", "Si", "Si", "Si", "Si", "Si", "Si", "Si", "Si", "Si", "Si", "Si", "Si", "Si", "Si", "W", "W", "W", "W", "W", "W", "W", "W", "Si", "Si", "Si", "Si", "Si", "Si", "Si", "Si", "Si", "Si", "Si", "Si", "Si", "Si", "Si", "Si", "W", "W", "W", "W", "W", "W", "W", "W", "Si", "Si", "Si", "Si", "Si", "Si", "Si", "Si", "Si", "Si", "Si", "Si", "Si", "Si", "Si", "Si", "Pb", "Pb", "Pb", "Pb", "Pb", "Pb", "Pb", "Pb", "Pb", "Pb", "Pb", "Pb", "Pb", "Pb", "Pb", "Pb", "Pb", "Pb", "Pb", "Pb", "Pb", "Pb", "Pb", "Pb", "Pb", "Pb", "Pb", "Pb", "Pb", "Pb", "Pb", "Pb", "Pb", "Pb", "Pb", "Pb", "Pb", "Pb", "Pb", "Pb", "Pb", "Pb", "Pb", "Pb", "Pb", "Pb", "Pb", "Pb"], "positions_angstrom": [[-12.436, 5.877, 5.678], [-10.157, 1.958, 5.678], [-7.927, 5.877, 5.678], [-5.648, 1.958, 5.678], [-3.418, 5.877, 5.678], [-1.139, 1.958, 5.678], [-16.945, 5.877, 5.678], [-14.666, 1.958, 5.678], [-10.154, 7.204, 5.501], [-7.875, 3.285, 5.501], [-5.645, 7.204, 5.501], [-3.366, 3.285, 5.501], [-1.136, 7.204, 5.501], [-16.893, 3.285, 5.501], [-14.663, 7.204, 5.501], [-12.384, 3.285, 5.501], [-14.718, 4.55, 5.5], [-12.439, 0.632, 5.5], [-10.209, 4.55, 5.5], [-7.93, 0.632, 5.5], [-5.7, 4.55, 5.5], [-3.421, 0.632, 5.5], [-1.191, 4.55, 5.5], [-16.948, 0.632, 5.5], [-15.805, 3.919, 7.82], [-13.527, 0.0, 7.82], [-11.296, 3.919, 7.82], [-9.018, 0.0, 7.82], [-6.788, 3.919, 7.82], [-4.509, 0.0, 7.82], [-2.279, 3.919, 7.82], [0.0, 0.0, 7.82], [-13.549, 5.231, 7.82], [-11.27, 1.312, 7.82], [-9.04, 5.231, 7.82], [-6.762, 1.312, 7.82], [-4.531, 5.231, 7.82], [-2.253, 1.312, 7.82], [-18.058, 5.231, 7.82], [-15.779, 1.312, 7.82], [-11.322, 6.526, 7.82], [-9.044, 2.607, 7.82], [-6.814, 6.526, 7.82], [-4.535, 2.607, 7.82], [-2.305, 6.526, 7.82], [-0.026, 2.607, 7.82], [-15.831, 6.526, 7.82], [-13.553, 2.607, 7.82], [-12.437, 5.877, 10.05], [-10.157, 1.952, 10.056], [-7.932, 5.876, 10.087], [-5.655, 1.954, 10.068], [-3.419, 5.874, 10.048], [-1.133, 1.957, 10.071], [-16.94, 5.876, 10.092], [-14.669, 1.959, 10.058], [-10.192, 7.186, 10.13], [-7.904, 3.261, 10.116], [-5.678, 7.18, 10.078], [-3.417, 3.259, 10.085], [-1.168, 7.188, 10.127], [-16.921, 3.26, 10.108], [-14.699, 7.182, 10.087], [-12.434, 3.259, 10.072], [-14.681, 4.567, 10.123], [-12.393, 0.652, 10.084], [-10.172, 4.572, 10.074], [-7.905, 0.65, 10.114], [-5.67, 4.562, 10.128], [-3.372, 0.651, 10.086], [-1.161, 4.566, 10.075], [-16.918, 0.652, 10.126], [-15.79, 3.918, 12.324], [-13.555, 7.839, 12.247], [-11.318, 3.914, 12.217], [-9.079, 7.831, 12.338], [-6.805, 3.913, 12.332], [-4.533, 7.831, 12.234], [-2.308, 3.907, 12.232], [-18.074, 7.827, 12.34], [-13.522, 5.255, 12.378], [-11.276, 1.312, 12.376], [-9.084, 5.209, 12.369], [-6.745, 1.28, 12.377], [-4.528, 5.277, 12.371], [-2.273, 1.339, 12.387], [-18.112, 5.185, 12.324], [-15.723, 1.295, 12.373], [-11.355, 6.493, 12.392], [-9.107, 2.632, 12.346], [-6.771, 6.551, 12.338], [-4.519, 2.558, 12.382], [-2.311, 6.459, 12.366], [-0.037, 2.623, 12.382], [-15.785, 6.541, 12.39], [-13.538, 2.592, 12.363], [-2.149, 7.704, 14.859], [-4.716, 3.985, 14.857], [-5.312, 0.38, 14.987], [-7.629, 5.638, 14.842], [-8.021, 2.085, 14.84], [-10.346, 7.348, 15.108], [-11.285, 3.763, 14.99], [-13.633, 7.968, 15.065], [-14.646, 4.059, 15.09], [-16.946, 1.595, 14.898], [-17.25, 5.982, 14.813], [-1.511, 3.473, 14.988], [-0.47, 0.571, 17.818], [-1.981, 5.234, 17.666], [-3.498, 1.913, 17.383], [-5.08, 6.354, 17.646], [-6.543, 3.218, 17.82], [-8.089, 7.886, 17.771], [-9.431, 4.786, 17.529], [-10.877, 1.701, 17.377], [-12.625, 5.719, 17.225], [-14.078, 2.132, 17.574], [-15.648, 6.936, 17.523], [-16.995, 3.717, 17.77], [-2.799, 7.408, 20.294], [-4.282, 4.142, 20.294], [-5.765, 0.877, 20.294], [-7.296, 5.449, 20.294], [-8.779, 2.183, 20.294], [-10.31, 6.755, 20.294], [-11.793, 3.489, 20.294], [-13.324, 8.061, 20.294], [-14.807, 4.796, 20.294], [-16.29, 1.53, 20.294], [-17.821, 6.102, 20.294], [-1.268, 2.836, 20.294], [-0.502, 0.55, 22.771], [-2.034, 5.122, 22.771], [-3.516, 1.857, 22.771], [-5.048, 6.428, 22.771], [-6.53, 3.163, 22.771], [-8.062, 7.735, 22.771], [-9.544, 4.469, 22.771], [-11.027, 1.203, 22.771], [-12.558, 5.775, 22.771], [-14.041, 2.51, 22.771], [-15.572, 7.082, 22.771], [-17.055, 3.816, 22.771]]}, "work_of_adhesion_is_capped": "The calculated work to part is larger than the metal's own work of cohesion, so the work of adhesion is the latter. The work to part is the interface's, and a margin of under about 0.1 J/m² doesn't settle which would break first.", "notes_on_the_results": {"warnings": ["The first layer's atoms have moved sideways against one another by 0.6 Å in rms, so that layer has turned or rearranged under the rest of the film, and the results are for that structure. In PET-MAD this placing takes 1.24 J/m² to part, against a median of 1.22 for all 16."]}, "run_times": ["search of a film's placings with PET-MAD (144 atoms): 117 s on 16 vCPUs (AMD EPYC).", "r²SCAN+rVV10 relaxation of a slab, 5 runs (48 to 144 atoms): 33 to 749 s each on 16 vCPUs (AMD EPYC, Intel Xeon)."]}